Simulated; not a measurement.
{"formula": "FeO(OH)", "space_group": "Pnma", "property": "effective masses", "method": {"name": "r²SCAN+U without spin–orbit coupling or phonons, as the bare bands' conductivity masses, averaged over each edge's carriers at 300 K", "program": "The DFT code and BoltzTraP2 26.3.1"}, "notes": ["A carrier's mass is the harmonic mean over directions.", "The distance to the next band is the least at one k-point, among the states within 0.1 eV of the edge.", "The moments are held in their order, which a real crystal may have lost at 300 K. Another order, even of nearly the same energy, can halve or double a heavy mass.", "Values are capped at 50 mₑ. A heavier mass is only rough, and the interpolation's noise can make it far too light.", "These masses can depend strongly on the U, and with the same U two codes differed by a quarter in one of our tests. Real carriers in such a crystal may hop as small polarons, which are left out.", "The remaining notes are on the crystal's structure and ground state.", "In our tests on oxides, the gap in r²SCAN with a U missed measured ones by 0.5 eV on average, and was about as often too wide as too narrow.", "r²SCAN+U can choose the wrong magnetic order, or give one to a crystal that really has none."], "caution": "Some of these results are doubtful; see the notes after them.", "values": {"electron_mass_mₑ": 4.0, "electron_masses_by_direction_mₑ": {"along b": 1.5, "along c": 13, "along a": "over 50"}, "electron_density_of_states_mass_mₑ": 8.5, "effective_density_of_conduction_states_at_300_K_per_cm3": 6.2e+20, "conduction_bottom_at": "Γ", "distance_to_the_next_conduction_band_of_its_spin_eV": 0.0, "hole_mass_mₑ": 1.5, "hole_masses_by_direction_mₑ": {"along b": 0.71, "along a": 2.8, "along c": 4.1}, "hole_density_of_states_mass_mₑ": 1.9, "effective_density_of_valence_states_at_300_K_per_cm3": 6.7e+19, "valence_top_at": "Γ", "distance_to_the_next_valence_band_of_its_spin_eV": 0.07}, "structure": {"cell": {"a": 9.986, "b": 3.027, "c": 4.615}, "sites": [["Fe", "4c", 0.1464, 0.25, 0.0522], ["O", "4c", 0.3013, 0.25, 0.8001], ["O", "4c", 0.4458, 0.25, 0.3038], ["H", "4c", 0.414, 0.25, 0.1021]], "relaxed_in": "r²SCAN+U (U = 2.5 eV on Fe)", "starting_structure": "a measured one from the Crystallography Open Database"}, "ground_state": {"method": "r²SCAN+U", "program": "dft", "energy_above_hull_meV_per_atom": 0, "magnetic_order": "antiferromagnetic"}, "notes_on_the_results": {"notes": ["Electrons, whose edge lies at Γ: 1.49 mₑ along b, 13.3 along c and 420 along a, with a harmonic mean of 4.00. Their density-of-states mass, with all bands and valleys, is 8.48 mₑ. At the edge's own wavevector, the next band of its spin lies 0.01 eV higher. Among the states within 0.1 eV of the edge, that vertical distance falls to zero."], "on_the_method": {"known_error": "We have no test on magnets or on bands as narrow as its electrons', whose masses depend strongly on the functional and the U, and whose real carriers often hop as small polarons."}}, "run_times": {"this_property": ["r²SCAN+U single point with band energies, 5 runs (16 atoms, 288 k-points, spin-polarised): from 19 s (bands at 78 k-points) to 30 s (bands at 320 k-points) on 16 vCPUs (AMD EPYC), summing to 2.0 min.", "BoltzTraP2, band interpolation and Boltzmann transport (16 atoms, 14 bands, 487 irreducible k-points): 9 s on 4 vCPUs (AMD EPYC).", "Together these used 33 vCPU-minutes."]}}